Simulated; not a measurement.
{"formula": "Ti2IrPdCu2Ga2", "space_group": "P-4m2", "property": "optical response and colour of a metal", "method": {"name": "r²SCAN", "program": "dft", "known_error": "In our tests on 21 metals, its reflectance near 633 nm missed the measured one by 4 percentage points in the median, but by 19 to 28 in copper, TiN and AuAl₂, and in an earlier test by 38 in VN."}, "notes": ["The spectrum is that of independent particles, without local fields or spin–orbit coupling. The free electrons' damping isn't calculated, but taken as 0.1 eV. The transitions between bands are smeared by 0.1 eV, and their lifetimes, which would smooth peaks and dips, are left out.", "A reflectance is a flat surface's at normal incidence, and the colour is that of its mirror reflection in daylight. They and ε are means over polarisations. The film is free-standing and has that mean ε, and the sunlight is AM1.5G. The sphere is far smaller than the wavelength, and a value for a range is a mean over photon energy. The dip is the lowest clear local minimum from 390 to 750 nm, and its place is only rough.", "r²SCAN puts the filled d bands of Cu too high, so any transitions from them begin too low, in a true metal by some tenths of an eV.", "The lowest plasmon is taken as the first energy at which ε₁ rises through zero with an ε₂ under 2, or under 5 if that zero is sharp. The strongest peak of energy loss can lie far higher. Over 8 eV ε₁ often grazes zero, so the plasmon can be many eV wide, and another zero could have counted. Its energy hasn't been tested against measurement."], "values": {"unscreened_plasma_energy_of_free_electrons_eV": 3.07, "polarisation_of_plasmon_and_onset": "none, as they are those of the mean ε", "lowest_plasmon_eV": 15.18, "interband_onset_eV": null, "reflectance_percent": {"450 nm": 41, "550 nm": 48, "633 nm": 55, "650 nm": 55}, "permittivity_at_633_nm": {"ε1": 3.5, "ε2": 25}, "dip_in_reflectance": {"wavelength_nm": 470, "reflectance_percent": 41}, "interband_ε2": {"0.5 eV": 16, "0.75 eV": 5.3, "1 eV": 30, "1.25 eV": 31, "1.5 eV": 23, "2 eV": 23, "3 eV": 16, "5 eV": 12}, "colour_CIELAB": {"L*": 75, "a*": 3, "b*": 8, "C*": 8}, "sunlight_absorbed_by_an_opaque_piece_percent": 49, "daylight_through_a_10_nm_film_percent": 26, "width_of_hyperbolic_range_eV": 0.0, "absorption_of_a_small_sphere_in_water_um2_per_um3": {"400 to 700 nm": 12, "700 to 1350 nm": 3.8}, "mean_interband_ε2_from_800_to_2500_nm": 21}, "structure": {"cell": {"a": 4.279, "c": 6.144}, "sites": [["Ti", "2g", 0, 0.5, 0.2421], ["Ir", "1a", 0, 0, 0], ["Pd", "1c", 0.5, 0.5, 0.5], ["Cu", "1b", 0.5, 0.5, 0], ["Cu", "1d", 0, 0, 0.5], ["Ga", "2g", 0, 0.5, 0.7474]], "relaxed_in": "r²SCAN", "starting_structure": "a calculated one from the Open Quantum Materials Database"}, "ground_state": {"method": "r²SCAN", "program": "dft", "energy_above_hull_meV_per_atom": 68, "magnetic_order": "none"}, "notes_on_the_results": {"notes": ["The mean ε₁ first rises through zero at 0.65 eV, but with an ε₂ of 11 that is too damped to count as a plasmon. The lowest zero that is sharp, or has little loss, is the plasmon at 15.18 eV.", "Up to 8 eV, the mean ε₂ of the transitions between bands has local peaks of 39 at 1.1 eV and 18 at 4.1 eV. It is already over 1 at 0.3 eV, the lowest energy that is looked at, so no onset is given. A clear window, in which it stays under 1 just above the plasmon, is looked for only where the plasmon lies under 5 eV.", "At 633 nm, depending on the polarisation, it reflects 54% across c and 56% along c, a contrast of 2 points.", "Between 0.5 and 5 eV, a small sphere of it in water absorbs with its most prominent peak at 2.48 eV, where its cross-section for each volume is 15 μm² per μm³ and ε is 2.8 + 14i for the polarisation that absorbs most. By 5 eV that cross-section has risen further, to 45. The sphere's plasmon needs ε₁ near −3.5 and a small ε₂.", "From 4.16 eV to 4.25 eV, ε₁ is negative for one polarisation and positive for another. But to count as hyperbolic it has to be larger in size than ε₂ in both, and no such range is 0.05 eV wide. Within that stretch it comes nearest at 4.22 eV, where ε is −0.80 + 17i across c and 0.83 + 18i along c."]}, "run_times": {"this_property": ["r²SCAN single point with independent-particle optics (8 atoms, 490 k-points, 245-point k-mesh for the optics, 119 bands, k·p interpolation between the k-points): 64 s on 4 vCPUs (AMD EPYC)."]}}